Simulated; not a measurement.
{"formula": "Na4PuHf3S8", "space_group": "R-3m", "property": "altermagnetism and spin splitting", "method": {"name": "r²SCAN", "program": "dft", "known_error": "Its classing of a given order agreed with a second analysis for all 137 antiferromagnets in our tests, so it is as sure as the calculated order and structure."}, "notes": ["These values belong to the calculated collinear order, which may well not be the real one, and another order would have others.", "The values leave out spin–orbit coupling.", "The remaining notes are on the crystal's structure and ground state.", "A partly filled 5f shell has several states in r²SCAN, and a calculation can end in one that is up to 0.1 eV per atom above the lowest, with another gap and another ranking of the magnetic orders. In our tests, r²SCAN's volumes for metals with moments on plutonium ran from 6% too small to 10% too large.", "The moments on plutonium are the spins alone, without the orbital moment, which opposes the spin and is usually as large or larger. The real moments on plutonium, and their order, may be quite different, and in many such metals they vanish. With five 5f electrons plutonium's real moment is about 1 μB at most, and with six it is zero, so a larger spin here doesn't mean a larger real moment.", "DFT can miss strong correlation in the 5f bands of plutonium, so the real states at the Fermi level may be quite different.", "r²SCAN can give a metal moments that are too large, or that the real one lacks, and can choose the wrong order."], "structure": {"cell": {"a": 7.482, "c": 20.163}, "sites": [["Na", "3a", 0, 0, 0], ["Na", "9e", 0.5, 0, 0], ["Pu", "3b", 0, 0, 0.5], ["Hf", "9d", 0.5, 0, 0.5], ["S", "6c", 0, 0, 0.2395], ["S", "18h", 0.1578, 0.8422, 0.0909]], "relaxed_in": "r²SCAN", "starting_structure": "a calculated one from the Alexandria database"}, "values": {"is_altermagnet": false, "largest_spin_moment_within_a_sphere_μB": 4.83}, "ground_state": {"method": "r²SCAN", "program": "dft", "energy_above_hull_meV_per_atom": 52, "magnetic_order": "antiferromagnetic"}, "notes_on_the_results": {"notes": ["In the calculated order, spins are parallel out to 7.48 Å, and opposed in all of the Pu–Pu pairs at 7.99 Å and in all at 10.95 Å. The real crystal's pattern can be another.", "It isn't an altermagnet, since a translation takes one spin's atoms to the other's, which makes the two spins' bands the same at every k-point. None of the orders that were searched is one."]}}